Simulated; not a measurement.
{"formula": "LaPdPt2Al2", "space_group": "P-3m1", "property": "relaxed structure and formation energy", "method": {"name": "r²SCAN", "program": "our DFT code", "known_error": "On alloys and other crystals with few anions or none in our tests, it missed measured formation enthalpies by 0.05 eV per atom and volumes by 1.5% on average. Its competing phases and elements may have used one too. Put on one zero, their energies agreed within 0.13 meV per atom in nine of ten, but about one magnetic run in fifty ended in another state."}, "notes": ["A learned potential took the relaxation's first steps, and DFT finished it. No distortion of lower symmetry was looked for, except any that an order of spins or orbitals brings, so the crystal may be unstable against one.", "The values with spin–orbit coupling rest on a further run, with no atom moved. All the others leave it out. In our tests on six compounds, our DFT code and VASP differed by 0.01 eV per atom on average in the coupling's effect on the formation energy.", "The hull is built from a list of measured and predicted phases of these elements, in the same method. Most of those were relaxed by a learned potential and then loosely by DFT, which in a few left the potential's cell as it was.", "In our tests the cohesive energies of 22 transition metals missed by 0.4 eV per atom on average, and a compound carries its elements' errors in proportion.", "The states at the Fermi level are averaged over about 0.1 eV.", "Our list of phases has no other structure of this formula, so none was compared."], "structure": {"cell": {"a": 4.299, "c": 7.03}, "sites": [["La", "1a", 0, 0, 0], ["Pd", "1b", 0, 0, 0.5], ["Pt", "2d", "1/3", "2/3", 0.2821], ["Al", "2d", "1/3", "2/3", 0.6478]], "relaxed_in": "r²SCAN", "before_relaxation": {"source": "a calculated one from the Alexandria database", "space_group": "P-3m1", "cell": {"a": 4.335, "c": 6.987}, "sites": [["La", "1a", 0, 0, 0], ["Pd", "1b", 0, 0, 0.5], ["Pt", "2d", "1/3", "2/3", 0.2793], ["Al", "2d", "1/3", "2/3", 0.6514]]}}, "values": {"formation_energy_eV_per_atom": -1.157, "energy_above_hull_meV_per_atom": 0, "cohesive_energy_eV_per_atom": 5.59, "band_gap_eV": 0.0, "states_at_fermi_level_per_eV_per_atom": 0.45, "unenhanced_sommerfeld_coefficient_mJ_per_K2_per_mol_of_atoms": 1.06, "density_g_per_cm3": 10.17, "volume_Å3_per_atom": 18.76, "magnetic_order": "none", "formation_energy_with_spin_orbit_eV_per_atom": -1.141, "band_gap_with_spin_orbit_eV": 0.0, "states_at_fermi_level_with_spin_orbit_per_eV_per_atom": 0.42, "dimensions_of_bonding": 3, "is_polar": false, "nearest_neighbours_Å": {"Pt–Al": 2.53, "Pd–Al": 2.69, "La–Pt": 3.18}, "neighbours": {"La": "6 Pt at 3.18 Å, 6 Al at 3.51 Å and 2 Pd at 3.52 Å", "Pd": "6 Al at 2.69 Å, 6 Pt at 2.92 Å and 2 La at 3.52 Å", "Pt": "4 Al (3 at 2.53 and 1 at 2.57 Å), 3 Pd at 2.92 Å and 3 La at 3.18 Å", "Al": "4 Pt (3 at 2.53 and 1 at 2.57 Å), 3 Pd at 2.69 Å, 3 Al at 3.24 Å and 3 La at 3.51 Å"}, "shortest_distances_of_other_pairs_Å": {"Pt–Pt": 3.94}, "lowest_mixture_of_other_formulas": [{"formula": "LaPt2Al", "space_group": "Pnma", "share_of_atoms": 0.667, "formation_energy_eV_per_atom": -1.23, "structure_is_from": "OQMD"}, {"formula": "PdAl", "space_group": "P2_13", "share_of_atoms": 0.333, "formation_energy_eV_per_atom": -0.926, "structure_is_from": "the Materials Project"}], "energy_above_that_mixture_meV_per_atom": -28}, "notes_on_the_results": {"notes": ["The formation energy is relative to double hcp La, fcc Pd (ferromagnetic in r²SCAN, unlike the real metal; the moments lower it by about 10 meV per atom), fcc Pt and fcc Al.", "The relaxed crystal is itself among the listed phases, one from Alexandria.", "No lower state came from starting with parallel spins."]}, "run_times": {"relaxation_and_ground_state": ["The learned potential PET-MAD, first guess at the structure, which DFT may not use (6 atoms): 13 s on 4 vCPUs (AMD EPYC).", "Our DFT code, r²SCAN single point, 5 runs (6 atoms): from 8 s (320 k-points, light settings) to 17 s (972 k-points) on 4 vCPUs (AMD EPYC), summing to 61 s.", "Our DFT code, r²SCAN relaxation (6 atoms, 450 k-points, 5 steps): 19 s on 4 vCPUs (AMD EPYC).", "Our DFT code, r²SCAN relaxation (6 atoms, 972 k-points, 5 steps): 12 s on 16 vCPUs (AMD EPYC).", "Our DFT code, r²SCAN single point with band energies (6 atoms, 450 k-points, bands at 254 k-points): 17 s on 4 vCPUs (AMD EPYC).", "Our DFT code, r²SCAN single point with density of states (6 atoms, 196 k-points, 1,568-point k-mesh for the density of states): 15 s on 4 vCPUs (AMD EPYC).", "Our DFT code, r²SCAN+SOC single point with density of states (6 atoms, 196 k-points, 1,568-point k-mesh for the density of states): 17 s on 16 vCPUs (AMD EPYC).", "Together these used 16 vCPU-minutes."]}}